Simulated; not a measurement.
{"formula": "ThNI", "space_group": "P4/nmm", "property": "point defect", "of": {"defect": "C on N's site"}, "method": {"name": "DD-RSH-CAM supercell at one k-point, with the atoms held where r²SCAN+rVV10 left them after a search in PBEsol, and corrected for its size", "program": "VASP 6.6.1, with our DFT code for the band gap and the permittivities, and pydefect 0.10.1 for the correction", "known_error": "Four deep acceptors' levels were 0.4 to 1.2 eV deeper than measured."}, "notes": ["Charges from +3 to −1 were calculated, in a supercell of 48 atoms whose images lie 11.6 Å apart. There, at one k-point, VASP relaxed 14 defect structures with PBEsol, and then, with r²SCAN+rVV10, the best at each charge that the defect held. A relaxation stops, often at its first step in the second functional, once it is predicted to gain under 4 meV more in the first or 8 meV in the second, and that gain is counted. One that runs out of steps may have up to 50 meV left. The size correction (after Kumagai and Oba) uses a static permittivity of 7 to 22 by axis.", "The remaining notes are on the crystal's structure and ground state.", "The gap in r²SCAN+rVV10 is typically 20 to 30% too narrow, by our tests.", "With spin–orbit coupling a gap in r²SCAN+rVV10 is usually too narrow, so it needn't be nearer the real one than the gap without."], "caution": "Some of these results are doubtful; see the notes after them.", "structure": {"origin_choice": 2, "cell": {"a": 4.108, "c": 9.267}, "sites": [["Th", "2c", 0.25, 0.25, 0.1227], ["N", "2a", 0.75, 0.25, 0], ["I", "2c", 0.25, 0.25, 0.6643]], "relaxed_in": "r²SCAN+rVV10", "starting_structure": "a calculated one from the Materials Project"}, "values": {"host_band_gap_eV": 4.3, "stable_charges": [3, -1], "further_charges_may_be_stable": true, "transition_levels": [{"charges": "+3/-1", "above_valence_band_eV": 1.85, "below_conduction_band_eV": 2.44}]}, "ground_state": {"method": "r²SCAN+rVV10", "program": "our DFT code", "energy_above_hull_meV_per_atom": 0, "magnetic_order": "none"}, "notes_on_the_results": {"notes": ["VASP then ran DD-RSH-CAM on six of the defect's structures and on the perfect cell, with the atoms held. Those are the states that were stable in r²SCAN or might become so, and the hybrid hasn't tested any other charge. The valence-band top is the perfect cell's highest level, moved by r²SCAN's step from its k-point to the true top, and the gap of 4.3 eV is DD-RSH-CAM's by our DFT code. These values leave out spin–orbit coupling, which narrows the ground state's gap by 0.24 eV. DD-RSH-CAM's share of exact exchange falls from 100% at short range to 18% at long range, which is the inverse of the crystal's electronic permittivity, and is half way between at 0.4 Å. Where a band edge is made of f levels, DD-RSH-CAM's gap can be far too wide. In our tests of CeO₂ and ThO₂, whose f shells are empty, it is 5.0 and 7.3 eV, where HSE06 gives 3.6 and 6.1.", "As the Fermi level rises through the gap, the defect's charge goes from +3 to −1. (+3/−1) lies 1.85 eV above the valence-band top and 2.44 eV below the conduction-band bottom. It takes more than one electron at once (negative U), and there the charge +2 lies 0.18 eV higher, +1 lies 0.93 eV higher and 0 lies 0.24 eV higher.", "Counting from the valence-band top, the study from r²SCAN+rVV10's energies, in HSE06's gap of 3.7 eV, has (+3/−1) at 1.43 eV. That puts (+3/−1) 2.29 eV below HSE06's conduction-band bottom.", "At a charge of −1, it has 4 Th at 2.34 Å, where N had 4 Th at 2.35 Å. At a charge of +3, it has 1 N at 1.31 Å and 2 Th at 2.47 Å, where N had 4 Th at 2.35 Å, and lies 0.7 Å off the site, and one N atom has moved 0.9 Å towards the defect's site.", "At a charge of +3, DD-RSH-CAM leaves a force of 0.9 eV/Å, net of any in the perfect cell, on an atom, so that state might gain up to some tenths of an eV by relaxing.", "Much of the conduction-band bottom lies on Th, whose 5f levels r²SCAN+rVV10 misplaces, so the defect's levels are less sure than usual.", "No charge more positive than +3 was calculated, though it may reach one, so a level may be missing. Only the nearest neighbours are listed, so longer bonds may be left out."]}, "run_times": {"this_property": ["Our DFT code, r²SCAN DFPT permittivity and Born charges with their ground state (6 atoms, 64 k-points, 64-point k-mesh for the field's response in a reduced basis): 66 s on 4 vCPUs (Intel Xeon).", "Our DFT code, RPA@r²SCAN dielectric matrix at one q-point with its ground state (6 atoms, 4 k-points, 652 empty bands, 150 eV screening cutoff): 8 s on 16 vCPUs (Intel Xeon).", "Our DFT code, DD-RSH-CAM single point (6 atoms, 36 k-points): 21 s on 16 vCPUs (Intel Xeon).", "Our DFT code, DD-RSH-CAM's screened stand-in single point with band energies (6 atoms, 36 k-points, bands at 2 k-points): 27 s on 16 vCPUs (Intel Xeon).", "Our DFT code, r²SCAN single point, 2 runs (6 atoms): 3 s (64 k-points) and 8 s (256 k-points) on 4 vCPUs (Intel Xeon).", "Our DFT code, r²SCAN single point with band energies, 3 runs (6 atoms): from 4 s (64 k-points, bands at 10 k-points) to 9 s (64 k-points, bands at 55 k-points) on 4 vCPUs (Intel Xeon), summing to 18 s.", "Our DFT code, HSE06 single point with band energies (6 atoms, 36 k-points, bands at 2 k-points): 18 s on 16 vCPUs (Intel Xeon).", "Our DFT code, r²SCAN DFPT Γ-point phonons, permittivity and Born charges with their ground state (6 atoms, 64 k-points, 64-point k-mesh for the field's response in a reduced basis): 2.0 min on 4 vCPUs (Intel Xeon).", "pydefect, finite-size charge corrections, 24 runs: 2 to 3 s each on 4 vCPUs, summing to 52 s.", "Its runs, timed or not, include those on the perfect crystal, and the semilocal search for the defect's structures."]}}